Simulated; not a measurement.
{"formula": "Eu3Si2As4", "space_group": "P2_1/c", "property": "orbital make-up of the electronic states", "method": {"name": "r²SCAN+rVV10, with Löwdin's projections of the states", "program": "our DFT code", "known_error": "In our tests on 61 crystals, our DFT code and VASP agreed within 0.05 eV on a centre and 1 point on a share nine times in ten, but another choice of orbitals often changes a share by 10 to 60% of itself, and typically moves a centre by 0.1 eV, or by 0.3 for an early metal's d and 0.7 for a metal's p."}, "notes": ["Our DFT code projects the states on free atoms' orbitals, made orthogonal by Löwdin's method, and our own script averages over energy, so counts and shares are approximate.", "A shell's centre is the mean energy of the middle 80% of its filled states, over all its element's atoms, and its marks are the means around their 10% and 90% points. Its count includes its share of the bonds, so a formally empty shell has one too.", "Energies are from the Fermi level, and states are counted down to −12 eV, or −17 for Eu 5d, Si 3p, As 4s and As 4p. A shell may have gaps between its marks, so its centre is a mean and needn't be a level. Weight in a distant band can pull a mark far out, and the centre too.", "Densities of states are of both spins, and are converged to about 5%, except beside narrow peaks and in dips. Those at the Fermi level are averaged over about 0.1 eV, so beside a steep edge they take in its tail.", "The rest of the states lies in shells that aren't named, such as most elements' outer s, or in no orbital, as between the atoms. Most metals' empty p shells aren't projected on, so their neighbours' counts and shares take in part of that weight.", "The d shell of Eu is wide enough to take in part of the neighbours' states, so its weight in the filled states and at the Fermi level can be too high.", "These states are calculated without spin–orbit coupling, which would split Eu 4f.", "The remaining notes are on the crystal's structure and ground state.", "r²SCAN can make the volume of a compound of divalent Eu 5% too small."], "caution": "The crystal's structure or ground state is in some doubt; see the notes after the results.", "structure": {"cell": {"a": 7.388, "b": 17.722, "c": 7.249, "beta": 111.31}, "sites": [["Eu", "4e", 0.2267, 0.185, 0.0116], ["Eu", "4e", 0.2514, 0.064, 0.509], ["Eu", "4e", 0.2582, 0.5584, 0.4999], ["Si", "4e", 0.2098, 0.6291, 0.0325], ["Si", "4e", 0.3127, 0.7401, 0.9218], ["As", "4e", 0.01, 0.5619, 0.7544], ["As", "4e", 0.0371, 0.6878, 0.2268], ["As", "4e", 0.4943, 0.567, 0.2381], ["As", "4e", 0.4967, 0.6962, 0.7281]], "relaxed_in": "r²SCAN+rVV10", "starting_structure": "a calculated one from the Materials Project"}, "values": {"filled_shells": {"Eu 5d": {"electrons_per_atom": 1.5, "centre_eV": null, "lower_mark_eV": null, "upper_mark_eV": -1.1}, "Eu 4f": {"electrons_per_atom": 6.9, "centre_eV": -0.28, "lower_mark_eV": -0.4, "upper_mark_eV": -0.2}, "Si 3p": {"electrons_per_atom": 2.4, "centre_eV": null, "lower_mark_eV": null, "upper_mark_eV": -2.6}, "As 4s": {"electrons_per_atom": 1.5, "centre_eV": -11.23, "lower_mark_eV": -12.9, "upper_mark_eV": -7.0}, "As 4p": {"electrons_per_atom": 3.7, "centre_eV": -3.08, "lower_mark_eV": -5.9, "upper_mark_eV": -1.7}}, "states_at_the_fermi_level_per_eV_per_atom": 0.35, "mean_states_per_eV_per_atom_in_ranges_from_the_fermi_level": {"−1.5 to 0 eV": 1.6, "−0.3 to 0 eV": 4.79, "0 to 0.3 eV": 0.17, "0 to 1.5 eV": 0.34}, "shares_at_the_fermi_level_percent": {"Eu 4f": 81, "Eu 5d": 9, "As 4p": 7, "Si 3p": 1, "the rest": 2}, "states_at_the_fermi_level_per_eV_per_atom_of_its_element": {"Eu 5d": 0.094, "Eu 4f": 0.86, "Si 3p": 0.02, "As 4s": 0.003, "As 4p": 0.053}}, "ground_state": {"method": "r²SCAN+rVV10", "program": "our DFT code", "energy_above_hull_meV_per_atom": 0, "magnetic_order": "ferromagnetic"}, "notes_on_the_results": {"notes": ["Part of Eu 5d lies far down, among the s bands, which pull its lower mark down to −11.6 eV, and can pull its centre too, which comes out at −3.98 eV, so neither is given as a value.", "Part of Si 3p lies far down, among the s bands, which pull its lower mark down to −11.6 eV, and can pull its centre too, which comes out at −5.38 eV, so neither is given as a value.", "Within 1.5 eV of the Fermi level the density of states, per eV and atom and averaged over about 0.1 eV, is highest (8.96) at −0.30 eV. It stays above half of that from −0.38 to −0.18 eV. Unaveraged, it is under 0.002, as in a gap or a very light band, from about −1.04 to −0.64 eV.", "The remaining notes are on the crystal's structure and ground state.", "Learned potentials relaxed some other structures of this formula and put them higher, and DFT didn't calculate them, so one may still be lower.", "r²SCAN puts europium's filled 4f states too high, which often closes a gap, and then makes its magnetic order unreliable. In that functional the crystal's electrons nearly fill whole bands, so the real one may well be a semiconductor.", "r²SCAN+rVV10 can choose the wrong magnetic order in a metal."]}, "run_times": {"this_property": ["Our DFT code, r²SCAN+rVV10 single point with density of states (36 atoms, 90 k-points, 400-point k-mesh for the density of states, spin-polarised): 36 min on 16 vCPUs (Intel Xeon)."]}}